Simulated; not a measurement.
{"formula": "Mo3Ru2N", "space_group": "P4_132", "property": "plasma frequency and Fermi velocity", "method": {"name": "r²SCAN", "program": "The DFT code and BoltzTraP2 26.3.1", "known_error": "In our tests on 28 metals, its plasma frequencies missed the measured ones by 13% in the median and were mostly too high, most of all in the magnets Fe and FeSn, at 1.7 and 2.6 times the measured."}, "notes": ["BoltzTraP2 interpolated the bands from 440 irreducible k-points. The sums over the Fermi surface are at 300 K, without spin–orbit coupling. The plasma frequency is Drude's, unscreened. All electrons are taken to have one mean free path λ, which isn't calculated. Correlations that make electrons heavier are left out."], "values": {"plasma_frequency_eV": 2.25, "rms_fermi_velocity_1e5_m_per_s": 1.68, "resistivity_times_mean_free_path_1e-16_ohm_m2": 17.3}, "structure": {"cell": {"a": 6.794}, "sites": [["Mo", "12d", 0.125, 0.2061, 0.4561], ["Ru", "8c", 0.0667, 0.0667, 0.0667], ["N", "4a", 0.375, 0.375, 0.375]], "relaxed_in": "r²SCAN", "starting_structure": "a calculated one from the Alexandria database"}, "ground_state": {"method": "r²SCAN", "program": "dft", "energy_above_hull_meV_per_atom": 31, "magnetic_order": "none"}, "notes_on_the_results": {"notes": ["On their own k-mesh, these sums have 0.90 states per eV and atom at the Fermi level."]}, "run_times": {"this_property": ["r²SCAN single point with band energies, 9 runs (24 atoms, 128 k-points): from 18 s (bands at 19 k-points) to 2.4 min (bands at 440 k-points) on 16 vCPUs, summing to 13 min.", "BoltzTraP2, band interpolation and Boltzmann transport, 5 runs (24 atoms, 15 bands): from 5 s (19 irreducible k-points) to 13 s (440 irreducible k-points) on 4 vCPUs (AMD EPYC), summing to 34 s.", "Together these used 3.4 vCPU-hours."]}}